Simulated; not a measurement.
{"formula": "Sr2LaIrO6", "space_group": "P2_1/c", "property": "relaxed structure and formation energy", "method": {"name": "r²SCAN", "program": "our DFT code", "known_error": "On oxides and halides in our tests, it missed measured formation enthalpies by 0.07 eV per atom and volumes by 1% on average. Its competing phases and elements may have used any of our builds. Put on one zero, their energies agreed within 0.13 meV per atom in nine of ten, but about one magnetic run in fifty ended in another state."}, "notes": ["The values with spin–orbit coupling rest on a further run, with no atom moved and the spins started along c. All the others leave it out. In our tests on six compounds, our DFT code and VASP differed by 0.01 eV per atom on average in the coupling's effect on the formation energy.", "The hull is built from a list of measured and predicted phases of these elements, in the same method. Most of those were relaxed by a learned potential and then loosely by DFT, which in a few left the potential's cell as it was.", "In our tests the cohesive energies of 22 transition metals missed by 0.4 eV per atom on average, and a compound carries its elements' errors in proportion.", "A label such as O1 counts that element's sites, in the structure's order.", "The formation energy is relative to fcc Sr (ferromagnetic in r²SCAN, unlike the real metal; the moments lower that metal by about 8 meV per Sr atom), double hcp La, fcc Ir and O₂ molecules.", "Our list of phases has no other structure of this formula, so none was compared.", "Without a U, r²SCAN can turn an insulating oxide or halide with moments into a metal.", "The magnetic orders were compared without spin–orbit coupling, which is strong on Ir, and can change which is lowest.", "r²SCAN can give a metal moments that are too large, or that the real one lacks, and can choose the wrong order."], "caution": "Some of these results are doubtful; see the notes after them.", "structure": {"cell": {"a": 5.883, "b": 5.994, "c": 10.114, "beta": 124.29}, "sites": [["Sr", "4e", 0.2676, 0.0473, 0.7526], ["La", "2a", 0, 0, 0], ["Ir", "2d", 0.5, 0, 0.5], ["O", "4e", 0.1835, 0.0284, 0.2761], ["O", "4e", 0.279, 0.6878, 0.0463], ["O", "4e", 0.3702, 0.2296, 0.0528]], "relaxed_in": "r²SCAN", "before_relaxation": {"source": "a calculated one from the Alexandria database", "space_group": "P2_1/c", "cell": {"a": 5.917, "b": 6.046, "c": 10.226, "beta": 124.44}, "sites": [["Sr", "4e", 0.2648, 0.0461, 0.7507], ["La", "2a", 0, 0, 0], ["Ir", "2d", 0.5, 0, 0.5], ["O", "4e", 0.1834, 0.0303, 0.2737], ["O", "4e", 0.2767, 0.6897, 0.0463], ["O", "4e", 0.3686, 0.2304, 0.0517]]}}, "values": {"formation_energy_eV_per_atom": -2.506, "energy_above_hull_meV_per_atom": 34, "cohesive_energy_eV_per_atom": 5.68, "band_gap_eV": 0.0, "states_at_fermi_level_per_eV_per_atom": 0.23, "unenhanced_sommerfeld_coefficient_mJ_per_K2_per_mol_of_atoms": 0.54, "density_g_per_cm3": 6.79, "volume_Å3_per_atom": 14.73, "magnetic_order": "ferromagnetic", "kind_of_order_is_decided_in_this_method": true, "net_moment_μB_per_formula_unit": 2.0, "formation_energy_with_spin_orbit_eV_per_atom": -2.525, "band_gap_with_spin_orbit_eV": 0.0, "states_at_fermi_level_with_spin_orbit_per_eV_per_atom": 0.19, "dimensions_of_bonding": 3, "is_polar": false, "nearest_neighbours_Å": {"Ir–O": 1.97, "La–O": 2.36, "Sr–O": 2.54}, "neighbours": {"Sr": "8 O at 2.54 to 3.04 Å [2 more O at 3.43 to 3.51 Å]", "La": "6 O (2 at 2.36 and 4 at 2.37 Å) [LaO₆ octahedron, angles 87 to 93°]", "Ir": "6 O (4 at 1.97 and 2 at 1.99 Å) [IrO₆ octahedron]", "O1": "1 Ir at 1.97 Å, 1 La at 2.37 Å and 2 Sr at 2.54 and 2.63 Å", "O2": "1 Ir at 1.97 Å, 1 La at 2.36 Å and 3 Sr (1 at 2.55, 1 at 2.77 and 1 at 3.04 Å)", "O3": "1 Ir at 1.99 Å, 1 La at 2.37 Å and 3 Sr (1 at 2.54, 1 at 2.76 and 1 at 2.95 Å)"}, "shortest_distances_of_other_pairs_Å": {"Sr–Ir": 3.41, "Sr–La": 3.44}, "lowest_mixture_of_other_formulas": [{"formula": "Sr3IrO6", "space_group": "P1", "share_of_atoms": 0.4, "formation_energy_eV_per_atom": -2.306, "structure_is_by_analogy": true}, {"formula": "La5Ir2O12", "space_group": "C2/m", "share_of_atoms": 0.38, "formation_energy_eV_per_atom": -2.809, "structure_is_from": "Alexandria"}, {"formula": "Sr4IrO6", "space_group": "R-3c", "share_of_atoms": 0.22, "formation_energy_eV_per_atom": -2.502, "structure_is_from": "the Materials Project"}], "energy_above_that_mixture_meV_per_atom": 34}, "notes_on_the_results": {"notes": ["A learned potential took the relaxation's first steps, and DFT finished it. Its relaxation looked for no distortion of lower symmetry, except any that an order of spins or orbitals brings. A separate calculation of its harmonic phonons, in the same method, gave an imaginary mode. That may mean that the crystal would distort at 0 K, but in a metal or a magnet it can also be only an error of that calculation. These values are for the structure as given.", "The states at the Fermi level are averaged over about 0.1 eV. Its bands overlap so little that this average may be what gives it most of them, so they and the Sommerfeld coefficient are only rough.", "Through its 8 O, Sr shares faces with 1 La and 1 Ir, edges with 4 Sr, 2 La and 2 Ir, and corners with 6 Sr, 1 La and 1 Ir. Through its 6 O, La shares faces with 2 Sr, edges with 4 Sr, and corners with 2 Sr and 6 Ir. Through its 6 O, Ir shares faces with 2 Sr, edges with 4 Sr, and corners with 2 Sr and 6 La.", "The relaxed crystal is itself among the listed phases, one built by analogy with a form of Sr₂CeIrO₆.", "It has no gap, as the valence and conduction bands overlap, by at least 0.16 eV.", "With spin–orbit coupling it has no gap, as the valence and conduction bands, of both spins together, overlap by at least 0.16 eV. Without it there is none, as they overlap by at least 0.16 eV. The two overlaps come from different k-points, so a change in them needn't all be the coupling's.", "By the formula's charges, its Ir has four 5d electrons, and in an octahedron spin–orbit coupling usually leaves such an ion with no moment (J = 0). So the real crystal may well have no moments on Ir, and no order of them. In our tests K₂OsBr₆ and Ba₂YIrO₆ kept their moments even with the coupling, though both are really non-magnetic (Warzanowski et al., doi:10.1103/PhysRevB.108.125120, 2023; and Hammerath et al., arXiv:1707.06027, 2017)."]}, "run_times": {"relaxation_and_ground_state": ["The learned potential PET-MAD, first guess at the structure, which DFT may not use (20 atoms): 13 s on 4 vCPUs (AMD EPYC).", "Our DFT code, r²SCAN single point (20 atoms, 36 k-points, spin-polarised): 27 s on 4 vCPUs (AMD EPYC).", "Our DFT code, r²SCAN single point, 18 runs: from 8 s (20 atoms, 96 k-points, light settings) to 4.5 min (80 atoms, 120 k-points, spin-polarised) on 16 vCPUs (AMD EPYC), summing to 15 min.", "Our DFT code, r²SCAN relaxation, 3 runs (spin-polarised): from 54 s (20 atoms, 140 k-points, 9 steps) to 82 s (40 atoms, 32 k-points, 10 steps) on 16 vCPUs (AMD EPYC), summing to 3.3 min.", "Our DFT code, r²SCAN single point with band energies, 5 runs (20 atoms, 480 k-points, spin-polarised): from 51 s (bands at 17 k-points) to 74 s (bands at 251 k-points) on 16 vCPUs (AMD EPYC), summing to 5.0 min.", "Our DFT code, r²SCAN single point with density of states (20 atoms, 64 k-points, 512-point k-mesh for the density of states, spin-polarised): 22 s on 16 vCPUs (AMD EPYC).", "Our DFT code, r²SCAN+SOC single point with density of states (20 atoms, 64 k-points, 512-point k-mesh for the density of states): 2.0 min on 16 vCPUs (AMD EPYC).", "Our DFT code, r²SCAN+SOC single point with band energies (20 atoms, 64 k-points, bands at 21 k-points): 53 s on 16 vCPUs (AMD EPYC).", "Together these used 7.0 vCPU-hours."]}}